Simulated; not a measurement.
{"material": "amorphous SiO₂/largely crystalline HfO₂ with an oxide layer of 50% Al and 50% Ta, at 10.9×10¹⁴ cations/cm²", "family": "thinner and thicker dipole layers between amorphous silica and largely crystalline hafnia", "design": {"dopant": "Ta", "codopant": "Al", "share": 50, "cations": 12}, "added_cations_1e14_per_cm2": {"Al": 5.44, "Ta": 5.44}, "method": "Learned potentials made this structure. NEP89 quenched the two films, and PET-MAD relaxed them, and then, with every mass set to 25 u, melted the middle of the stack at 5000 K, held it at 3200 K for 4.5 ps, cooled it to 1400 K in 9 ps and then to 100 K, and relaxed it. r²SCAN at 500 eV (PAW, Γ point, dipole correction) then relaxed it for up to 12 steps, towards 0.12 eV/Å. Atoms tagged 0 stayed where the potentials put them, and those tagged 2 moved as one body. The undoped stacks' and crystalline oxides' values were calculated beforehand in the DFT code, with the same PAW files. A threshold shift is the vacuum step of a blank, which is the same stack with a layer of HfO₂, less this stack's. The blank's layer has as many cations as this one. What HSE06 adds to the blank is taken from a blank with eight. No cell was tested for whether bonds still join the silica to the hafnia.", "check_against_measurements": "At this dose the method failed its check. With La, Al and Y, mean shifts from the blank were 0.37 V off, where predicting no shift gives 0.29, though the three came out in the measured order. From the stack with no layer, which wasn't the check's zero, they were 0.20 V off. The measured values were interpolated or scaled from other doses, and the other elements and quantities are unchecked at this one. Measured with Al alone, in other stacks: +40 mV for each 10¹⁴/cm² (Suarez-Segovia et al., IEEE Electron Device Letters), and +0.12 V for 0.56 nm of its oxide (Zheng et al., IEEE Transactions on Electron Devices, 2022). Measured with Ta alone, in other stacks: about +0.1 V from a cap of unknown dose (Sato et al., VLSI Symposium 2008).", "limits": "There is no silicon channel, gate metal or fixed charge, and the layer was put at the interface by hand. The potentials have no explicit long-range electrostatics. PET-MAD's energies favour large dipoles more than r²SCAN's do, so it probably exaggerates differences between layers. The slab's free faces can set its gap. The melt's height is fixed by an assumed volume for each oxide, which the added thickness mostly repeats.", "note": "This is one small glass. Its step scatters from glass to glass by 0.6 to 1.2 V, depending on the layer, so only the mean of many is a prediction. A state's shares are as the DFT code divides it among the atoms, and another division would give other shares.", "zero_of_the_shifts": "The blank only adds HfO₂ to HfO₂, which should shift nothing, yet its vacuum step lies 0.41 ± 0.05 V from that of the stack with no layer, for an unknown cause. So the zero of these shifts is unsure by about that much, and those from the blank were mostly more negative than the measured ones.", "threshold_shift_of_all_cells_V": {"mean": 0.024, "standard_error": 0.073, "cells": 128, "mean_from_the_stack_with_no_layer": 0.434}, "r2SCAN": {"vacuum_step_hafnia_less_silica_eV": -1.267, "slab_gap_eV": 3.992, "highest_filled_state_shares": {"O": 0.96, "Si": 0.0, "Hf": 0.04, "Ta": 0.0, "Al": 0.0}, "lowest_empty_state_shares": {"O": 0.34, "Si": 0.01, "Hf": 0.06, "Ta": 0.58, "Al": 0.01}, "threshold_shift_V": 0.01, "largest_force_left_eV_per_angstrom": 0.1, "dopants": {"Al": {"effective_coordination_number": 4.1, "oxygen_bond_angstrom": 1.767, "share_of_its_oxygens_on_Si": 0.27, "share_of_its_oxygens_on_Hf": 0.45}, "Ta": {"effective_coordination_number": 4.48, "oxygen_bond_angstrom": 1.896, "share_of_its_oxygens_on_Si": 0.31, "share_of_its_oxygens_on_Hf": 0.38}}, "Si_O_Si_bridges": 42, "oxygens_on_one_Si": 12, "O_O_bonds": 0}, "HSE06_on_that_structure": {"vacuum_step_hafnia_less_silica_eV": -1.375, "slab_gap_eV": 5.142}, "structure_from_the_learned_potentials": {"cell_angstrom": [10.5, 10.5, 31.0], "elements": "O Si Si O O Si Si O O Si O O Si O O O O O Si O O O O O O O O O Si O O Si O O O Si Si O O O Si O O O Si O O Si O O Si Si Si O Si O O O O Si O O Si Si Si O Si Si O O O O Hf Hf O Hf Hf O O O Hf Hf O O O O O O O O O O Hf O O O Hf Hf Hf O O O O O O Hf O Hf O O O O O O O O O Hf Hf Hf O O O Hf O O O Hf O O Hf Hf Hf O O Hf O O Hf O O Hf O Hf O O O O O Ta Al Ta O O O O O O Ta O Ta Al Ta O O Al O O O O O O O O Al Ta O Al Al O", "tags": "100010111110100100110000101010101110111100001000010111000110101000100110121112112212122212122221121221112221121211222221211111121211212222111122111111111111111111111111111111111111", "positions_angstrom": [[10.468, 0.385, 9.946], [2.773, 7.508, 6.366], [5.548, 6.995, 7.17], [3.584, 1.217, 8.111], [2.362, 1.392, 10.457], [3.217, 6.475, 8.876], [10.206, 4.584, 10.764], [0.679, 3.18, 14.012], [4.471, 10.382, 10.135], [4.807, 9.832, 11.609], [7.556, 2.554, 9.563], [2.497, 7.604, 7.965], [5.088, 1.124, 14.191], [8.548, 8.969, 6.208], [0.393, 4.509, 6.944], [1.39, 0.702, 14.653], [6.854, 7.806, 7.682], [10.115, 5.268, 9.307], [3.769, 1.26, 9.697], [3.582, 8.865, 12.026], [9.142, 8.653, 8.778], [6.147, 5.694, 6.408], [2.276, 0.732, 5.978], [8.913, 0.657, 7.745], [0.559, 3.191, 10.524], [10.33, 0.14, 5.6], [0.419, 1.23, 12.291], [8.212, 4.478, 7.652], [0.349, 1.614, 13.839], [4.796, 1.503, 5.828], [7.497, 5.77, 12.762], [2.027, 4.667, 6.898], [2.895, 6.739, 10.425], [8.11, 10.216, 12.589], [4.783, 2.432, 10.146], [0.05, 9.358, 9.198], [6.074, 3.284, 9.729], [5.001, 0.558, 12.658], [6.143, 8.922, 11.48], [2.309, 6.93, 13.11], [6.69, 4.342, 7.109], [7.545, 0.778, 5.484], [4.416, 7.71, 6.213], [2.776, 3.269, 6.488], [7.68, 9.451, 11.262], [5.593, 3.934, 8.251], [2.401, 5.958, 5.93], [9.656, 5.201, 7.76], [9.346, 6.672, 7.149], [7.401, 3.355, 13.571], [8.824, 0.057, 6.213], [0.784, 1.56, 10.762], [10.11, 7.625, 11.514], [0.566, 8.333, 10.35], [1.202, 10.078, 6.306], [2.55, 5.073, 8.386], [4.798, 6.534, 8.53], [10.403, 8.234, 12.967], [10.459, 5.995, 11.597], [6.364, 1.635, 6.241], [6.368, 4.179, 11.068], [6.475, 1.238, 7.824], [7.54, 4.221, 12.214], [3.366, 1.736, 6.595], [7.773, 1.135, 8.807], [0.888, 9.844, 7.896], [3.27, 7.277, 11.903], [8.456, 7.984, 7.474], [6.737, 3.186, 5.996], [4.677, 6.498, 12.183], [7.641, 10.485, 9.973], [1.851, 8.677, 5.712], [4.688, 3.26, 21.471], [4.54, 2.215, 25.09], [8.396, 7.128, 16.727], [7.805, 5.168, 20.872], [0.099, 6.326, 20.038], [2.789, 1.067, 25.514], [2.254, 0.981, 17.193], [6.0, 1.77, 21.47], [2.787, 10.133, 23.986], [6.293, 10.131, 23.985], [3.066, 4.806, 21.804], [4.54, 3.468, 23.508], [7.482, 8.641, 19.152], [6.292, 8.758, 25.455], [9.79, 8.757, 25.466], [8.051, 8.72, 23.503], [9.753, 9.535, 17.737], [2.788, 6.319, 25.515], [7.076, 6.96, 21.297], [4.54, 0.744, 23.699], [9.788, 4.878, 23.991], [8.04, 5.996, 23.695], [6.291, 1.066, 25.513], [4.074, 0.373, 19.371], [7.92, 8.657, 21.151], [4.54, 7.466, 25.087], [2.654, 4.192, 18.49], [1.032, 8.72, 23.503], [8.042, 3.47, 23.506], [9.523, 10.276, 21.887], [4.59, 8.47, 20.263], [9.955, 2.405, 21.335], [1.039, 0.747, 23.698], [2.787, 4.879, 23.993], [4.539, 5.993, 23.7], [1.334, 3.097, 21.285], [6.461, 9.934, 21.84], [6.292, 3.508, 25.461], [1.989, 2.477, 19.389], [8.042, 0.747, 23.695], [2.787, 9.885, 21.936], [9.841, 8.003, 20.907], [1.039, 3.469, 23.511], [2.786, 8.759, 25.455], [6.29, 6.318, 25.513], [8.042, 2.214, 25.088], [6.29, 4.88, 23.99], [4.983, 9.125, 18.316], [4.541, 8.718, 23.503], [4.22, 4.002, 17.09], [5.361, 5.294, 14.776], [8.253, 1.453, 21.48], [6.249, 5.748, 18.693], [9.628, 5.177, 21.68], [1.246, 10.287, 19.712], [8.041, 7.466, 25.086], [3.098, 2.0, 21.636], [9.786, 3.506, 25.464], [4.545, 0.05, 21.267], [0.905, 9.288, 21.287], [1.036, 7.467, 25.087], [4.509, 3.5, 19.461], [9.787, 6.314, 25.515], [9.79, 10.128, 23.988], [9.79, 1.063, 25.516], [1.038, 5.994, 23.699], [3.602, 6.728, 20.839], [6.106, 4.665, 21.882], [7.276, 3.489, 19.613], [10.296, 7.895, 16.793], [2.79, 3.508, 25.466], [1.039, 2.213, 25.093], [1.79, 7.415, 20.918], [1.18, 4.649, 19.994], [2.637, 4.728, 14.935], [4.494, 2.572, 14.46], [4.177, 0.035, 15.03], [5.991, 3.993, 18.307], [8.075, 0.082, 14.24], [2.534, 10.226, 15.887], [6.37, 8.006, 14.382], [3.372, 9.083, 17.213], [8.475, 1.606, 16.896], [1.207, 4.146, 17.107], [6.282, 0.001, 17.665], [6.744, 3.564, 16.597], [0.849, 4.549, 15.345], [9.298, 1.403, 14.404], [8.161, 0.08, 17.9], [7.167, 8.177, 15.914], [8.008, 2.825, 15.377], [1.289, 8.692, 15.48], [8.705, 6.083, 19.265], [2.38, 0.831, 18.939], [6.045, 7.81, 17.204], [0.312, 6.391, 15.16], [3.404, 5.973, 19.134], [9.329, 4.031, 15.596], [6.659, 1.089, 14.685], [8.572, 8.076, 11.157], [8.225, 0.664, 19.697], [0.612, 6.948, 18.212], [4.204, 4.052, 15.309], [5.942, 6.45, 13.513], [8.192, 9.553, 15.657], [1.055, 7.597, 14.057], [7.454, 7.043, 18.295], [8.93, 3.946, 11.503]]}, "structure_after_r2SCAN": {"cell_angstrom": [10.5, 10.5, 31.0], "elements": "O Si Si O O Si Si O O Si O O Si O O O O O Si O O O O O O O O O Si O O Si O O O Si Si O O O Si O O O Si O O Si O O Si Si Si O Si O O O O Si O O Si Si Si O Si Si O O O O Hf Hf O Hf Hf O O O Hf Hf O O O O O O O O O O Hf O O O Hf Hf Hf O O O O O O Hf O Hf O O O O O O O O O Hf Hf Hf O O O Hf O O O Hf O O Hf Hf Hf O O Hf O O Hf O O Hf O Hf O O O O O Ta Al Ta O O O O O O Ta O Ta Al Ta O O Al O O O O O O O O Al Ta O Al Al O", "tags": "100010111110100100110000101010101110111100001000010111000110101000100110121112112212122212122221121221112221121211222221211111121211212222111122111111111111111111111111111111111111", "positions_angstrom": [[10.484, 0.38, 9.937], [2.773, 7.508, 6.366], [5.548, 6.995, 7.17], [3.584, 1.217, 8.111], [2.4, 1.344, 10.465], [3.217, 6.475, 8.876], [10.263, 4.564, 10.746], [0.781, 3.122, 13.991], [4.538, 10.383, 10.104], [4.875, 9.83, 11.577], [7.565, 2.556, 9.551], [2.497, 7.604, 7.965], [5.172, 1.104, 14.161], [8.548, 8.969, 6.208], [0.393, 4.509, 6.944], [1.476, 0.627, 14.576], [6.854, 7.806, 7.682], [10.115, 5.268, 9.307], [3.802, 1.252, 9.691], [3.65, 8.864, 11.992], [9.142, 8.653, 8.778], [6.147, 5.694, 6.408], [2.276, 0.732, 5.978], [8.913, 0.657, 7.745], [0.624, 3.18, 10.488], [10.33, 0.14, 5.6], [0.441, 1.217, 12.26], [8.212, 4.478, 7.652], [0.422, 1.564, 13.815], [4.796, 1.503, 5.828], [7.6, 5.744, 12.729], [2.027, 4.667, 6.898], [2.906, 6.735, 10.426], [8.188, 10.188, 12.572], [4.791, 2.442, 10.15], [0.05, 9.358, 9.198], [6.084, 3.289, 9.728], [5.079, 0.555, 12.622], [6.203, 8.907, 11.455], [2.397, 6.941, 13.107], [6.69, 4.342, 7.109], [7.545, 0.778, 5.484], [4.416, 7.71, 6.213], [2.776, 3.269, 6.488], [7.739, 9.436, 11.249], [5.593, 3.934, 8.251], [2.401, 5.958, 5.93], [9.656, 5.201, 7.76], [9.346, 6.672, 7.149], [7.481, 3.314, 13.545], [8.824, 0.057, 6.213], [0.823, 1.545, 10.742], [10.162, 7.601, 11.497], [0.594, 8.317, 10.322], [1.202, 10.078, 6.306], [2.55, 5.073, 8.386], [4.798, 6.534, 8.53], [10.47, 8.212, 12.945], [10.522, 5.971, 11.587], [6.364, 1.635, 6.241], [6.414, 4.164, 11.074], [6.475, 1.238, 7.824], [7.61, 4.189, 12.198], [3.366, 1.736, 6.595], [7.773, 1.135, 8.807], [0.888, 9.844, 7.896], [3.342, 7.275, 11.884], [8.456, 7.984, 7.474], [6.737, 3.186, 5.996], [4.749, 6.491, 12.124], [7.673, 10.491, 9.978], [1.851, 8.677, 5.712], [4.686, 3.231, 21.417], [4.536, 2.199, 25.023], [8.444, 7.074, 16.686], [7.822, 5.13, 20.832], [0.12, 6.294, 19.996], [2.785, 1.05, 25.447], [2.301, 0.926, 17.13], [5.994, 1.746, 21.407], [2.783, 10.116, 23.92], [6.288, 10.115, 23.918], [3.072, 4.802, 21.747], [4.535, 3.452, 23.441], [7.507, 8.594, 19.096], [6.288, 8.742, 25.388], [9.786, 8.741, 25.399], [8.046, 8.704, 23.437], [9.792, 9.463, 17.727], [2.783, 6.303, 25.448], [7.101, 6.928, 21.23], [4.536, 0.727, 23.632], [9.783, 4.861, 23.924], [8.035, 5.98, 23.628], [6.286, 1.05, 25.446], [4.096, 0.334, 19.305], [7.936, 8.627, 21.105], [4.535, 7.449, 25.02], [2.704, 4.161, 18.449], [1.027, 8.703, 23.437], [8.038, 3.454, 23.44], [9.526, 10.256, 21.818], [4.62, 8.442, 20.215], [9.945, 2.385, 21.275], [1.034, 0.731, 23.631], [2.782, 4.863, 23.926], [4.534, 5.977, 23.634], [1.325, 3.086, 21.215], [6.474, 9.913, 21.77], [6.287, 3.491, 25.394], [2.014, 2.443, 19.326], [8.038, 0.73, 23.628], [2.789, 9.87, 21.871], [9.85, 7.975, 20.846], [1.034, 3.452, 23.444], [2.781, 8.743, 25.388], [6.285, 6.302, 25.447], [8.038, 2.197, 25.022], [6.285, 4.864, 23.923], [5.036, 9.07, 18.272], [4.536, 8.702, 23.437], [4.275, 3.992, 17.034], [5.451, 5.275, 14.706], [8.245, 1.427, 21.408], [6.278, 5.703, 18.642], [9.651, 5.15, 21.633], [1.271, 10.253, 19.65], [8.037, 7.449, 25.019], [3.086, 1.987, 21.59], [9.781, 3.489, 25.398], [4.55, 0.023, 21.207], [0.914, 9.256, 21.224], [1.032, 7.45, 25.021], [4.531, 3.466, 19.403], [9.782, 6.298, 25.449], [9.786, 10.111, 23.922], [9.785, 1.046, 25.449], [1.033, 5.978, 23.633], [3.626, 6.706, 20.8], [6.101, 4.648, 21.818], [7.306, 3.447, 19.583], [10.34, 7.847, 16.754], [2.785, 3.492, 25.399], [1.034, 2.196, 25.026], [1.806, 7.391, 20.851], [1.208, 4.619, 19.923], [2.724, 4.716, 14.863], [4.599, 2.562, 14.424], [4.263, 0.015, 14.994], [6.029, 3.949, 18.259], [8.152, 0.038, 14.225], [2.616, 10.174, 15.84], [6.45, 7.981, 14.319], [3.442, 9.017, 17.152], [8.541, 1.555, 16.862], [1.283, 4.097, 17.038], [6.324, -0.049, 17.598], [6.809, 3.516, 16.559], [0.942, 4.518, 15.291], [9.381, 1.352, 14.4], [8.204, 0.02, 17.849], [7.22, 8.118, 15.866], [8.086, 2.784, 15.353], [1.341, 8.653, 15.463], [8.73, 6.031, 19.222], [2.404, 0.797, 18.879], [6.087, 7.756, 17.143], [0.368, 6.351, 15.109], [3.45, 5.946, 19.102], [9.412, 3.98, 15.552], [6.741, 1.048, 14.653], [8.62, 8.05, 11.148], [8.239, 0.634, 19.63], [0.646, 6.89, 18.163], [4.29, 4.046, 15.255], [6.028, 6.429, 13.444], [8.241, 9.508, 15.643], [1.117, 7.573, 14.039], [7.49, 6.99, 18.249], [8.994, 3.905, 11.475]]}, "run_times": ["melt and quench of 2 cells with the learned potential PET-MAD, 64 runs (180 atoms): 3,320 to 6,117 s each on 4 vCPUs (AMD EPYC, Intel Xeon).", "r²SCAN relaxation, 128 runs (180 atoms): 128 to 906 s each on 16 vCPUs (AMD EPYC, Intel Xeon).", "HSE06 single point, 4 runs (180 atoms): 454 to 671 s each on 16 vCPUs (AMD EPYC)."]}